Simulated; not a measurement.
{"formula": "YMnTeO6", "space_group": "C2/c", "property": "magnetic ground state among collinear orders", "method": {"name": "r²SCAN+U (U = 1.7 eV on Mn)", "program": "dft", "known_error": "On oxides and halides with a U in our tests, it told rightly whether a magnet has a net moment or is an antiferromagnet in 158 of 184, missed measured ordered moments by 0.3 μB on average, and gave an order to 10 of 11 that really have none. Its competing phases and elements may have used one too. Put on one zero, their energies agreed within 0.13 meV per atom in nine of ten, but about one magnetic run in fifty ended in another state."}, "notes": ["The moments are spins alone, and a site's is that within a sphere whose radius is about 0.4 of its atom's shortest bond.", "A label such as O2 counts that element's sites, in the structure's order.", "The values with spin–orbit coupling rest on a further run, with no atom moved and the spins started along c. All the others leave it out.", "In our tests on oxides, the gap in r²SCAN with a U missed measured ones by 0.5 eV on average, and was about as often too wide as too narrow.", "With a U, an order of the d orbitals can distort a crystal far more than it really does."], "caution": "Some of these results are doubtful; see the notes after them.", "structure": {"cell": {"a": 5.283, "b": 8.736, "c": 9.715, "beta": 91.46}, "sites": [["Y", "4a", 0, 0, 0], ["Mn", "4e", 0, 0.3294, 0.25], ["Te", "4e", 0, 0.6665, 0.25], ["O", "8f", 0.1361, 0.4978, 0.3592], ["O", "8f", 0.1565, 0.1881, 0.8679], ["O", "8f", 0.1889, 0.1737, 0.3541]], "relaxed_in": "r²SCAN+U (U = 1.7 eV on Mn)", "starting_structure": "a calculated one from the Open Quantum Materials Database"}, "values": {"magnetic_order": "antiferromagnetic", "kind_of_order_is_decided_in_this_method": true, "net_moment_μB_per_formula_unit": 0.0, "site_moments_μB": {"Mn": [3.36, -3.36], "O2": [0.06, -0.06]}, "with_spin_orbit": {"sizes_of_spin_moments_μB": {"Mn": 3.36}}, "without_it_on_the_same_k_points": {"sizes_of_spin_moments_μB": {"Mn": 3.36}}, "list_of_orders": [{"order": "the ground state's order (spins opposed in all of the Mn–Mn pairs at 5.10 Å and none at 5.64 Å)", "energy_meV_per_magnetic_atom": -0.7}, {"order": "spins opposed in all of the Mn–Mn pairs at 5.10 Å and half at 5.64 Å", "energy_meV_per_magnetic_atom": -0.7}, {"order": "spins opposed in all of the Mn–Mn pairs at 5.10 Å and all at 5.64 Å", "energy_meV_per_magnetic_atom": -0.6}, {"order": "parallel spins", "energy_meV_per_magnetic_atom": 0}]}, "ground_state": {"method": "r²SCAN+U", "program": "dft", "energy_above_hull_meV_per_atom": 0}, "notes_on_the_results": {"notes": ["By their coarse meshes of k-points, the list's energies can be several meV off.", "The lowest orders that were compared lie within 1 meV per magnetic atom of each other, so in this method the crystal would order only below about 10 K, if at all, unless other pairs of spins couple more strongly.", "The crystal's relaxation began in space group P-31c with 18 atoms in the primitive cell, and didn't keep that symmetry.", "Spins are opposed in all of the Mn–Mn pairs at 5.10 Å and in none at 5.28 Å. The spins form alternating (1 0 −1) layers, 2.3 Å apart.", "This is the lowest state found from ten collinear starts. The list's distances and energies, per Mn, are from rougher runs with fewer k-points, on the structure relaxed from parallel spins. With the two compared states relaxed and with the full k-points, this state lies 0.7 meV per Mn below parallel spins. The list leaves out further states, from +0.1 up.", "The electrons with a U may settle in several states, and this is the lowest that a search found in this cell. The orbitals with a U have less symmetry than the starting structure, and the atoms were free to follow. A run that starts from free atoms' orbitals, with high parallel spins, ends instead in a metal. That lies 10 meV per atom above the lowest state that a search of the orbitals finds, with both on a starting guess that a learned potential had relaxed and DFT hadn't."]}}